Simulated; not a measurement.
{"formula": "GaZrSbO6", "space_group": "P4_2nm", "property": "band gap", "method": {"name": "HSE06, without phonons or spin–orbit coupling, but for the values that name the coupling", "program": "dft"}, "notes": ["The change that spin–orbit coupling makes to the gap is from HSE06 made self-consistent with it."], "values": {"band_gap_eV": 4.41, "gap_type": "direct", "valence_top_at": "Γ", "conduction_bottom_at": "Γ", "least_direct_gap_eV": 4.41, "band_gap_with_spin_orbit_eV": 4.42, "least_direct_gap_with_spin_orbit_eV": 4.42}, "structure": {"cell": {"a": 4.706, "c": 9.338}, "sites": [["Ga", "2a", 0, 0, 0], ["Zr", "2a", 0, 0, 0.3316], ["Sb", "2a", 0, 0, 0.6668], ["O", "4c", 0.1866, 0.1866, 0.8327], ["O", "4c", 0.1992, 0.1992, 0.5075], ["O", "4c", 0.2007, 0.2007, 0.161]], "relaxed_in": "r²SCAN", "starting_structure": "a calculated one from the Alexandria database"}, "ground_state": {"method": "r²SCAN", "program": "dft", "energy_above_hull_meV_per_atom": 49, "band_gap_eV": 3.32, "band_gap_with_spin_orbit_eV": 3.32, "magnetic_order": "none"}, "notes_on_the_results": {"on_the_method": {"known_error": "In our tests on crystals other than halides to which it gave 4 to 6 eV, HSE06 missed 14 measured band gaps by 0.4 eV on average, nearly always too narrow, and 28 edges of absorption by as much, either way."}}, "run_times": {"this_property": ["HSE06 single point with band energies (18 atoms, 32 k-points, bands at 2 k-points): 29 s on 16 vCPUs (AMD EPYC).", "HSE06 single point (18 atoms, 18 k-points): 10 s on 16 vCPUs (AMD EPYC).", "HSE06+SOC single point (18 atoms, 18 k-points): 1.7 min on 16 vCPUs (Intel Xeon).", "Together these used 37 vCPU-minutes."]}}